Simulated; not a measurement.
{"material": "P4/mbm Nb₃B₂(100) on Pbcn Mo₂C(111)", "family": "joints between two conductors", "design": {"substrate": "Mo2C", "film": "Nb3B2", "fit": 1}, "method": "One abrupt interface between two stoichiometric slabs in vacuum, at 0 K, with the film strained to the substrate. Indices are on the axes of each space group's standard setting. Each crystal was relaxed beforehand in r²SCAN+rVV10 in VASP. The learned potential PET-MAD ranked its faces and endings, and with D3 chose the arrangement, and but for magnetic metals and some other magnets set the film's thinning and inner displacements and each slab's far face, which DFT holds as they are. r²SCAN+rVV10 in our DFT code (PAW, 480 eV, dipole correction) relaxed up to 6 Å on each side of the interface, and the same atoms of each slab alone, for up to three pairs of endings. The values are those of the pair with the highest work of separation less the cost of its two cuts, which is the potential's less what the bare slabs gain in DFT.", "check_against_measurements": {"summary": "The works were compared with published values for 30 pairs. The 6 pairs of solid elements, whose values rest on estimated surface energies, were 0.27 J/m² off (root mean square), but the 24 of a metal on a carbide, nitride or boride, mostly measured as liquid drops and then raised by 28% (the median by which the solid metals' calculated surface energies exceed their liquids' measured surface tensions), were 1.3 J/m² too high on average, and their differences hardly beat predicting none (1.15 against 1.26 J/m²). The work functions of 41 faces, nearly all of elements, were 0.31 eV off, and 0.11 eV too low on average. Works between other compounds, and the distance, are unchecked. About a fifth of the library was added after this comparison: most of its magnets, ordered alloys and semimetals, every crystal of over 24 atoms, and those with Pr, Nd or a noble gas.", "properties": {"work of separation": {"bar": "missed, with an error in a change of 1.18 J/m², against a bar of 0.45 and 1.44 for predicting no change", "least_change_taken_as_resolved": "1.45 J/m²"}, "contact potential": {"bar": "missed, with an error in a change of 0.41 eV, against a bar of 0.30 and 0.82 for predicting no change", "least_change_taken_as_resolved": "0.45 eV"}}}, "warnings": ["Nothing tests how far the two crystals would react in time, or whether this interface could be grown. Other faces, endings or oxygen contents can give very different values."], "substrate": {"formula": "Mo2C", "space_group": "Pbcn", "lattice_lengths_A": [4.721, 6.046, 5.207], "face": "(111)", "cells_in_the_ending": 1, "outer_planes_before_relaxing": "Mo, Mo₂ at 0.6 Å, MoC₂ at 1.1 Å, MoC₂ at 1.7 Å (the cut goes through a plane of Mo₂, and leaves it partly filled, with Mo)", "on_the_relaxed_bare_face": "each element's outermost atom lies at a depth of 0.0 Å for Mo and 0.6 Å for C", "bare_work_function_eV": 4.0}, "film": {"formula": "Nb3B2", "space_group": "P4/mbm", "lattice_lengths_A": [6.195, 6.195, 3.289], "face": "(100)", "cells_in_the_ending": 1, "outer_planes_before_relaxing": "Nb, B at 0.5 Å, Nb at 1.1 Å, B at 1.8 Å", "on_the_relaxed_bare_face": "each element's outermost atom lies at a depth of 0.0 Å for Nb and 0.5 Å for B", "note": "The lattice lengths are the unstrained crystal's, and the bare levels the strained film's.", "bare_work_function_eV": 3.98}, "fit": "5 cells of Nb₃B₂(100) on 2 of Mo₂C(111), with [01-1] along [10-1], in 98.2 Å² and 196 atoms; the film is strained by +0.2% and −3.8% in the plane and +1.2% along its normal", "values": {"work_of_separation_J_per_m2": 4.56, "shortest_distance_across_A": 2.08, "contact_potential_eV": -0.02}, "standard_errors": {"work_of_separation_J_per_m2": 0.17, "contact_potential_eV": 0.3, "shortest_distance_across_A": 0.05}, "definitions": {"work_of_separation_J_per_m2": "The energy to part the interface into two relaxed slabs, with the film still strained.", "shortest_distance_across_A": "The shortest distance between an atom of the substrate and one of the film.", "contact_potential_eV": "The film's work function less the substrate's, on the bare faces that join.", "standard_errors": "Rough allowances for tied endings, a field in a slab, charge in r²SCAN's bands or a semimetal's gap on the k-mesh. They aren't statistical, and leave out the method's own error."}, "search": ["the learned potential PET-MAD, with D3's dispersion, relaxed 126 placings of 9 pairs of endings, and has a work of separation of 4.83 J/m² for this one", "Mo₂C ends, before relaxing and in one cell of its face, in Mo, Mo₂ at 0.6 Å, MoC₂ at 1.1 Å, MoC₂ at 1.7 Å (the cut goes through a plane of Mo₂, and leaves it partly filled, with Mo)", "Nb₃B₂ ends, before relaxing and in one cell of its face, in Nb, B at 0.5 Å, Nb at 1.1 Å, B at 1.8 Å"], "other_endings": ["in the same DFT with Mo₂C ending in Mo₂, Mo₂ at 0.9 Å, MoC₂ at 1.3 Å, MoC₂ at 2.0 Å and Nb₃B₂ ending in Nb, B at 0.7 Å, Nb at 1.1 Å, Nb at 2.0 Å, which ranks 0.02 J/m² behind: contact potential −0.61 eV and work of separation 4.91 J/m², with a bare work function of 4.12 eV for Mo₂C, a bare work function of 3.51 eV for Nb₃B₂ and Nb–C nearest across (its joined cell's furthest atom, of Mo, moved 1.09 Å)", "in the same DFT with Nb₃B₂ ending in Nb, B at 0.7 Å, Nb at 1.1 Å, Nb at 2.0 Å, which ranks 0.13 J/m² behind: contact potential −0.49 eV and work of separation 4.75 J/m², with a bare work function of 3.51 eV for Nb₃B₂ and B–Mo nearest across (its joined cell's furthest atom, of Mo, moved 0.59 Å)", "another pair of endings ties with the first, in this ranking or in the potential's alone, so its values could have come first"], "bonding": "shortest distance across 2.08 Å (B–Mo, the film's atom first); contacts within 1.17 times their covalent radii and 0.7 Å of both atoms' shortest: B–Mo 6.1 per nm² at 2.08–2.72 Å, Nb–C 6.1 per nm² at 2.15–2.77 Å, Nb–Mo 19.4 per nm² at 2.48–3.19 Å", "structure": {"cell_A": [[7.029, 0.0, 0.0], [0.687, 13.97, 0.0], [0.0, 0.0, 38.4]], "symbols": "Mo Mo Mo C C Mo Mo C C Mo Mo Mo Mo Mo Mo C C Mo Mo C C Mo Mo Mo Mo Mo Mo C C Mo Mo C C Mo Mo Mo Mo Mo Mo C C Mo Mo C C Mo Mo Mo Mo Mo Mo C C Mo Mo C C Mo Mo Mo Mo Mo Mo C C Mo Mo C C Mo Mo Mo Mo Mo Mo C C Mo Mo C C Mo Mo Mo Mo Mo Mo C C Mo Mo C C Mo Mo Mo Nb B Nb B Nb Nb B Nb B Nb Nb B Nb B Nb Nb B Nb B Nb Nb B Nb B Nb Nb B Nb B Nb Nb B Nb B Nb Nb B Nb B Nb Nb B Nb B Nb Nb B Nb B Nb Nb B Nb B Nb Nb B Nb B Nb Nb B Nb B Nb Nb B Nb B Nb Nb B Nb B Nb Nb B Nb B Nb Nb B Nb B Nb Nb B Nb B Nb Nb B Nb B Nb Nb B Nb B Nb", "substrate_atoms": 96, "positions_from_the_learned_potential_A": [[4.13, 2.59, 7.29], [6.88, 2.23, 7.81], [2.11, 0.34, 8.03], [5.55, 3.86, 7.91], [0.08, 0.13, 7.9], [5.08, 0.1, 8.42], [4.03, 5.16, 8.61], [3.57, 1.56, 8.86], [1.96, 5.04, 8.68], [6.94, 4.96, 9.01], [2.06, 3.03, 9.22], [5.08, 2.7, 9.83], [0.23, 0.84, 10.06], [3.09, 0.54, 10.61], [2.13, 5.6, 10.84], [1.65, 2.02, 11.05], [7.08, 5.46, 11.04], [5.0, 5.32, 11.24], [0.21, 3.44, 11.62], [3.58, 6.79, 11.82], [5.16, 3.3, 11.84], [3.08, 3.18, 12.05], [5.3, 1.24, 12.32], [1.19, 0.94, 12.81], [7.21, 6.07, 13.07], [3.12, 5.77, 13.6], [5.31, 3.81, 13.84], [4.85, 0.23, 14.05], [3.22, 3.7, 14.07], [1.16, 3.55, 14.29], [3.41, 1.68, 14.61], [6.73, 5.01, 14.8], [1.33, 1.53, 14.86], [6.29, 1.43, 15.12], [5.28, 6.45, 15.34], [1.17, 6.14, 15.73], [3.46, 4.23, 16.1], [6.25, 3.94, 16.56], [1.57, 1.89, 16.93], [4.89, 5.45, 17.14], [6.53, 1.97, 17.22], [4.44, 1.83, 17.4], [3.28, 6.77, 17.56], [2.93, 3.1, 17.96], [1.13, 6.56, 17.76], [6.15, 6.61, 18.39], [1.46, 4.47, 17.76], [4.35, 4.36, 18.86], [0.96, 9.58, 7.29], [3.71, 9.22, 7.81], [5.96, 7.33, 8.03], [2.38, 10.85, 7.91], [3.93, 7.12, 7.9], [1.91, 7.09, 8.42], [0.86, 12.15, 8.61], [7.43, 8.55, 8.86], [5.81, 12.03, 8.68], [3.77, 11.95, 9.01], [5.92, 10.01, 9.22], [1.91, 9.69, 9.83], [4.08, 7.83, 10.06], [6.95, 7.52, 10.61], [5.99, 12.59, 10.84], [5.51, 9.0, 11.05], [3.91, 12.44, 11.04], [1.82, 12.31, 11.24], [4.07, 10.42, 11.62], [7.44, 13.78, 11.82], [1.99, 10.29, 11.84], [6.94, 10.17, 12.05], [2.13, 8.23, 12.32], [5.05, 7.92, 12.81], [4.04, 13.05, 13.07], [6.98, 12.74, 13.59], [2.16, 10.81, 13.85], [1.65, 7.22, 14.04], [7.09, 10.67, 14.06], [5.01, 10.51, 14.3], [7.22, 8.64, 14.64], [3.6, 11.97, 14.86], [5.14, 8.5, 14.89], [3.05, 8.39, 15.13], [2.15, 13.41, 15.32], [5.05, 13.18, 15.77], [7.33, 11.23, 16.05], [3.21, 10.92, 16.67], [5.19, 8.94, 16.96], [1.76, 12.4, 17.09], [3.13, 8.85, 17.28], [1.06, 8.59, 17.36], [7.41, 13.9, 17.61], [6.75, 10.03, 17.86], [5.28, 13.77, 17.75], [3.22, 13.51, 18.12], [5.57, 11.69, 17.94], [1.27, 11.17, 18.67], [7.0, 10.09, 31.11], [3.37, 6.61, 30.6], [1.12, 7.71, 30.28], [6.05, 8.8, 29.41], [3.66, 8.24, 28.98], [0.92, 9.63, 28.13], [1.69, 7.44, 27.67], [5.41, 9.13, 27.01], [0.54, 8.03, 26.36], [2.87, 8.62, 25.9], [7.16, 10.02, 25.01], [3.3, 6.64, 24.52], [1.13, 7.72, 23.9], [6.0, 8.82, 23.33], [3.72, 8.24, 22.75], [0.83, 9.63, 21.97], [1.81, 7.49, 21.47], [5.86, 9.25, 19.76], [0.67, 8.05, 20.24], [2.83, 8.8, 19.66], [1.52, 12.89, 31.11], [4.91, 9.41, 30.6], [2.67, 10.5, 30.28], [7.6, 11.59, 29.41], [5.2, 11.04, 28.98], [2.46, 12.42, 28.13], [3.24, 10.23, 27.67], [6.95, 11.92, 27.01], [2.08, 10.83, 26.36], [4.41, 11.42, 25.9], [1.67, 12.82, 25.01], [4.83, 9.42, 24.57], [2.65, 10.51, 23.95], [7.48, 11.63, 23.27], [5.18, 10.99, 22.8], [2.38, 12.45, 22.04], [3.17, 10.21, 21.66], [6.87, 11.92, 20.76], [2.07, 10.77, 20.54], [4.08, 11.49, 19.91], [2.37, 1.71, 31.11], [6.45, 12.2, 30.6], [4.21, 13.3, 30.28], [1.42, 0.42, 29.41], [6.74, 13.83, 28.98], [3.32, 1.24, 28.13], [4.78, 13.02, 27.67], [0.78, 0.74, 27.01], [3.62, 13.62, 26.36], [5.27, 0.24, 25.9], [2.53, 1.64, 25.01], [6.35, 12.22, 24.55], [4.2, 13.32, 23.93], [1.35, 0.46, 23.28], [6.73, 13.83, 22.79], [3.28, 1.28, 21.95], [4.72, 13.0, 21.57], [0.78, 0.61, 20.39], [3.55, 13.62, 20.38], [4.97, 0.21, 19.82], [3.91, 4.51, 31.11], [0.28, 1.02, 30.6], [5.07, 2.12, 30.28], [2.97, 3.21, 29.41], [0.57, 2.65, 28.98], [4.86, 4.04, 28.13], [5.64, 1.85, 27.67], [2.32, 3.54, 27.01], [4.48, 2.45, 26.36], [6.81, 3.04, 25.9], [4.07, 4.43, 25.01], [0.19, 1.06, 24.54], [5.08, 2.16, 23.88], [2.91, 3.26, 23.22], [0.6, 2.63, 22.7], [4.88, 4.07, 21.87], [5.7, 1.82, 21.41], [2.34, 3.44, 20.52], [4.53, 2.43, 20.24], [6.64, 2.91, 19.45], [5.46, 7.3, 31.11], [1.82, 3.82, 30.6], [6.61, 4.92, 30.28], [4.51, 6.0, 29.41], [2.11, 5.45, 28.98], [6.4, 6.83, 28.13], [7.18, 4.64, 27.67], [3.87, 6.33, 27.01], [6.02, 5.24, 26.36], [1.33, 5.83, 25.9], [5.61, 7.23, 25.01], [1.74, 3.84, 24.51], [6.62, 4.93, 23.87], [4.47, 6.04, 23.21], [2.15, 5.44, 22.75], [6.42, 6.88, 21.86], [7.24, 4.59, 21.39], [4.02, 6.45, 20.63], [6.12, 5.22, 20.18], [1.43, 5.94, 19.86]], "relaxed_positions_A": [[4.13, 2.59, 7.29], [6.88, 2.23, 7.81], [2.11, 0.34, 8.03], [5.55, 3.86, 7.91], [0.08, 0.13, 7.9], [5.08, 0.1, 8.42], [4.03, 5.16, 8.61], [3.57, 1.56, 8.86], [1.96, 5.04, 8.68], [6.94, 4.96, 9.01], [2.06, 3.03, 9.22], [5.08, 2.7, 9.83], [0.23, 0.84, 10.06], [3.09, 0.54, 10.61], [2.13, 5.6, 10.84], [1.65, 2.02, 11.05], [7.08, 5.46, 11.04], [5.0, 5.32, 11.24], [0.21, 3.44, 11.62], [3.58, 6.79, 11.82], [5.16, 3.3, 11.84], [3.08, 3.18, 12.05], [5.3, 1.24, 12.32], [1.19, 0.94, 12.81], [7.21, 6.07, 13.07], [3.12, 5.78, 13.61], [5.31, 3.84, 13.83], [4.85, 0.23, 14.06], [3.22, 3.7, 14.06], [1.14, 3.56, 14.27], [3.39, 1.68, 14.6], [6.72, 5.03, 14.83], [1.31, 1.54, 14.86], [6.25, 1.45, 15.13], [5.27, 6.46, 15.39], [1.2, 6.11, 15.74], [3.42, 4.28, 16.08], [6.23, 3.95, 16.58], [1.54, 1.95, 16.89], [4.88, 5.46, 17.17], [6.51, 1.98, 17.25], [4.42, 1.82, 17.35], [3.27, 6.79, 17.59], [2.91, 3.12, 17.95], [1.08, 6.58, 17.77], [6.08, 6.68, 18.52], [1.4, 4.47, 17.83], [4.32, 4.35, 18.87], [0.96, 9.58, 7.29], [3.71, 9.22, 7.81], [5.96, 7.33, 8.03], [2.38, 10.85, 7.91], [3.93, 7.12, 7.9], [1.91, 7.09, 8.42], [0.86, 12.15, 8.61], [7.43, 8.55, 8.86], [5.81, 12.03, 8.68], [3.77, 11.95, 9.01], [5.92, 10.01, 9.22], [1.91, 9.69, 9.83], [4.08, 7.83, 10.06], [6.95, 7.52, 10.61], [5.99, 12.59, 10.84], [5.51, 9.0, 11.05], [3.91, 12.44, 11.04], [1.82, 12.31, 11.24], [4.07, 10.42, 11.62], [7.44, 13.78, 11.82], [1.99, 10.29, 11.84], [6.94, 10.17, 12.05], [2.13, 8.23, 12.32], [5.05, 7.92, 12.81], [4.04, 13.05, 13.07], [6.98, 12.75, 13.59], [2.15, 10.83, 13.86], [1.64, 7.22, 14.04], [7.07, 10.67, 14.07], [4.99, 10.53, 14.29], [7.21, 8.67, 14.63], [3.59, 11.99, 14.89], [5.13, 8.52, 14.91], [3.03, 8.4, 15.15], [2.11, 13.42, 15.3], [5.06, 13.18, 15.78], [7.29, 11.27, 16.07], [3.19, 10.95, 16.7], [5.17, 8.99, 16.97], [1.73, 12.44, 17.1], [3.12, 8.86, 17.28], [1.04, 8.61, 17.4], [7.37, 13.95, 17.64], [6.74, 10.06, 17.92], [5.22, 13.79, 17.78], [3.16, 13.58, 18.19], [5.5, 11.69, 17.97], [1.26, 11.21, 18.69], [6.97, 10.09, 31.18], [3.34, 6.61, 30.67], [1.09, 7.71, 30.35], [6.02, 8.8, 29.49], [3.63, 8.24, 29.05], [0.89, 9.62, 28.2], [1.67, 7.43, 27.74], [5.38, 9.12, 27.08], [0.51, 8.03, 26.44], [2.84, 8.62, 25.98], [7.13, 10.02, 25.09], [3.26, 6.65, 24.58], [1.1, 7.71, 23.96], [5.97, 8.8, 23.38], [3.7, 8.24, 22.81], [0.81, 9.63, 22.03], [1.77, 7.5, 21.52], [5.82, 9.25, 19.83], [0.62, 8.05, 20.27], [2.77, 8.81, 19.68], [1.49, 12.89, 31.18], [4.88, 9.4, 30.67], [2.64, 10.5, 30.35], [7.57, 11.59, 29.49], [5.17, 11.03, 29.05], [2.43, 12.42, 28.2], [3.21, 10.23, 27.74], [6.92, 11.92, 27.08], [2.05, 10.82, 26.44], [4.38, 11.41, 25.98], [1.64, 12.81, 25.09], [4.8, 9.42, 24.63], [2.62, 10.5, 24.01], [7.46, 11.62, 23.34], [5.16, 10.97, 22.84], [2.34, 12.44, 22.1], [3.15, 10.2, 21.68], [6.82, 11.92, 20.83], [2.0, 10.78, 20.58], [4.01, 11.52, 19.96], [2.34, 1.71, 31.18], [6.42, 12.2, 30.67], [4.18, 13.29, 30.35], [1.4, 0.41, 29.49], [6.72, 13.83, 29.05], [3.29, 1.24, 28.2], [4.75, 13.02, 27.74], [0.75, 0.74, 27.08], [3.6, 13.62, 26.44], [5.24, 0.24, 25.98], [2.5, 1.64, 25.09], [6.31, 12.22, 24.61], [4.16, 13.31, 24.0], [1.3, 0.46, 23.32], [6.69, 13.82, 22.84], [3.24, 1.29, 22.0], [4.67, 13.01, 21.63], [0.71, 0.6, 20.53], [3.5, 13.66, 20.42], [4.94, 0.22, 19.85], [3.89, 4.5, 31.18], [0.25, 1.02, 30.67], [5.04, 2.12, 30.35], [2.94, 3.21, 29.49], [0.54, 2.65, 29.05], [4.83, 4.04, 28.2], [5.61, 1.85, 27.74], [2.3, 3.54, 27.08], [4.45, 2.44, 26.44], [6.78, 3.03, 25.98], [4.04, 4.43, 25.09], [0.16, 1.06, 24.59], [5.04, 2.15, 23.96], [2.87, 3.26, 23.27], [0.56, 2.63, 22.76], [4.83, 4.07, 21.92], [5.66, 1.82, 21.48], [2.3, 3.47, 20.63], [4.48, 2.44, 20.31], [6.59, 2.92, 19.49], [5.43, 7.3, 31.18], [1.79, 3.82, 30.67], [6.58, 4.91, 30.35], [4.48, 6.0, 29.49], [2.09, 5.45, 29.05], [6.37, 6.83, 28.2], [7.15, 4.64, 27.74], [3.84, 6.33, 27.08], [6.0, 5.24, 26.44], [1.3, 5.83, 25.98], [5.58, 7.23, 25.09], [1.7, 3.84, 24.57], [6.59, 4.93, 23.94], [4.44, 6.03, 23.28], [2.13, 5.44, 22.81], [6.38, 6.88, 21.91], [7.2, 4.6, 21.46], [3.97, 6.45, 20.68], [6.08, 5.21, 20.23], [1.41, 5.94, 19.89]], "largest_force_eV_per_A": 0.071}, "run_times": ["structure search with the learned potential PET-MAD and D3 (196 atoms): 867 s on 16 vCPUs (AMD EPYC).", "r²SCAN+rVV10 relaxation of a slab in our DFT code, 7 runs (96 to 196 atoms): 103 to 1,119 s each on 16 vCPUs (Intel Xeon).", "r²SCAN+rVV10 single point of a slab in our DFT code, 3 runs (196 atoms): 246 to 297 s each on 60 vCPUs (AMD EPYC, Intel Xeon).", "r²SCAN+rVV10 single point of a slab in our DFT code, 4 runs (96 to 100 atoms): 51 to 107 s each on 16 vCPUs (Intel Xeon)."]}